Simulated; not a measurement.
{"formula": "C14H18Cu2N2O14", "space_group": "P-1", "property": "orbital make-up of the electronic states", "method": {"name": "r²SCAN+rVV10, with Löwdin's projections of the states", "program": "our DFT code", "known_error": "In our tests on 61 crystals, our DFT code and VASP agreed within 0.05 eV on a centre and 1 point on a share nine times in ten, but another choice of orbitals often changes a share by 10 to 60% of itself, and typically moves a centre by 0.1 eV, or by 0.3 for an early metal's d and 0.7 for a metal's p."}, "notes": ["Our DFT code projects the states on free atoms' orbitals, made orthogonal by Löwdin's method, and our own script averages over energy, so counts and shares are approximate.", "A shell's centre is the mean energy of the middle 80% of its filled states, over all its element's atoms, and its marks are the means around their 10% and 90% points. Its count includes its share of the bonds, so a formally empty shell has one too.", "What a shell has below the lowest energy that is counted, as in the 2s bands of N, O and F, is left out, so its count can be short.", "Energies are from the valence-band top, and states are counted down to −12 eV. A shell may have gaps between its marks, so its centre is a mean and needn't be a level. Weight in a distant band can pull a mark far out, and the centre too.", "The shares of the highest filled and the lowest empty state are means over any states that are degenerate with them. Those within 0.3 eV can differ, since a flatter band nearby can outweigh that state.", "The rest of the states lies in shells that aren't named, such as most elements' outer s, or in no orbital, as between the atoms. Most metals' empty p shells aren't projected on, so their neighbours' counts and shares take in part of that weight.", "The remaining notes are on the crystal's structure and ground state.", "r²SCAN binds monovalent Cu in oxides too weakly against divalent Cu and the metal, by about 0.1 eV for each Cu atom in our test against measurement. So it makes Cu₂O unstable against CuO and Cu, though the real one is stable.", "Without a U, the gap in r²SCAN+rVV10 of a compound with moments on an open d shell can be several times too narrow.", "r²SCAN+rVV10 can choose the wrong magnetic order, or give one to a crystal that really has none."], "structure": {"cell": {"a": 7.175, "b": 8.08, "c": 9.041, "alpha": 72.38, "beta": 78.34, "gamma": 66.54}, "sites": [["N", "2i", 0.0986, 0.0697, 0.0668], ["H", "2i", -0.005, 0.3162, 0.8967], ["H", "2i", 0.1833, 0.8143, 0.2277], ["H", "2i", 0.164, 0.4936, 0.4839], ["H", "2i", 0.173, -0.0031, 0.6091], ["H", "2i", 0.2398, 0.156, 0.4986], ["H", "2i", 0.2846, 0.3826, 0.9181], ["H", "2i", 0.4729, 0.2929, 0.0271], ["H", "2i", 0.4353, 0.0739, 0.6952], ["H", "2i", 0.4765, 0.146, 0.8247], ["Cu", "2i", 0.2159, 0.1738, 0.1781], ["C", "2i", 0.0032, 0.8248, 0.0577], ["C", "2i", 0.1021, 0.8958, 0.1253], ["C", "2i", 0.1468, 0.6521, 0.7054], ["C", "2i", 0.3113, 0.4967, 0.4916], ["C", "2i", 0.3329, 0.5757, 0.6008], ["C", "2i", 0.4497, 0.3382, 0.2726], ["C", "2i", 0.4766, 0.4206, 0.3906], ["O", "2i", 0.0311, 0.8202, 0.6582], ["O", "2i", 0.1024, 0.5458, 0.828], ["O", "2i", 0.2363, 0.0842, 0.6064], ["O", "2i", 0.2905, 0.2945, 0.3001], ["O", "2i", 0.381, 0.2631, 0.9779], ["O", "2i", 0.4227, 0.6798, 0.843], ["O", "2i", 0.4568, 0.9164, 0.2595]], "relaxed_in": "r²SCAN+rVV10", "starting_structure": "a measured one from the Crystallography Open Database"}, "values": {"filled_shells": {"N 2p": {"electrons_per_atom": 3.2, "centre_eV": -5.63, "lower_mark_eV": -9.1, "upper_mark_eV": -2.7}, "H 1s": {"electrons_per_atom": 0.5, "centre_eV": -7.22, "lower_mark_eV": -9.3, "upper_mark_eV": -4.4}, "Cu 3d": {"electrons_per_atom": 9.2, "centre_eV": -2.08, "lower_mark_eV": -4.6, "upper_mark_eV": -0.5}, "C 2p": {"electrons_per_atom": 2.3, "centre_eV": -5.68, "lower_mark_eV": -9.6, "upper_mark_eV": -1.8}, "O 2p": {"electrons_per_atom": 4.9, "centre_eV": -4.25, "lower_mark_eV": -8.2, "upper_mark_eV": -1.5}}, "shares_within_0.3_eV_of_the_valence_band_top_percent": {"Cu 3d": 61, "O 2p": 31, "C 2p": 4, "the rest": 3}, "shares_within_0.3_eV_of_the_conduction_band_bottom_percent": {"Cu 3d": 62, "O 2p": 20, "N 2p": 7, "C 2p": 3, "H 1s": 1, "the rest": 7}, "shares_of_the_highest_filled_state_percent": {"Cu 3d": 58, "O 2p": 33, "C 2p": 5, "the rest": 3}, "shares_of_the_lowest_empty_state_percent": {"Cu 3d": 62, "O 2p": 20, "N 2p": 7, "C 2p": 3, "H 1s": 1, "the rest": 7}}, "ground_state": {"method": "r²SCAN+rVV10", "program": "our DFT code", "energy_above_hull_meV_per_atom": 152, "magnetic_order": "antiferromagnetic"}, "run_times": {"this_property": ["Our DFT code, r²SCAN+rVV10 single point with density of states (50 atoms, 48 k-points, 504-point k-mesh for the density of states, spin-polarised): 15 min on 16 vCPUs (AMD EPYC)."]}}